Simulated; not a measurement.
{"material": "amorphous Si₅₅Y₃₀La₁₅ oxynitride with 36% N", "family": "silicate, aluminate and oxynitride glasses", "design": {"Al": 0, "Mg": 0, "Sr": 0, "La": 15, "Y": 30, "Sc": 0, "Ta": 0, "Ti": 0, "nitrogen": 36}, "nominal_atomic_percent": {"Si": 21.96, "Y": 11.98, "La": 5.99, "O": 38.44, "N": 21.62}, "method": "A learned potential (a NEP fitted to r²SCAN) cooled 16 melts of about 399 atoms from 3918 K at 7 K/ps in LAMMPS. Anions were kept from pairing in the melts, and any percentage of N in the name is of the anions. The densities and neighbours are the potential's, at 300 K, over the 16 that stayed amorphous. The mean coordination counts the anions around a cation, which lie within 3.2 Å of La, 2.1 Å of Si and 3 Å of Y, or 0.1 Å more for nitrogen. The neighbours are counted in the same way. The rest are means over small cells, which the potential quenched faster. r²SCAN in the DFT code relaxed the atoms without spin, in a cell whose volume the potential had set, and HSE06 was run on the result. A gap lies between a cell's highest filled and lowest empty levels at Γ, so tail and defect states count. The formation energy is from the elements' crystals and O₂ and N₂ molecules, with no correction. The quench is many orders of magnitude faster than any real melt's, and the glass has no hydrogen or pores, so a deposited film may be denser or lighter. This composition may crystallise, unmix or lose nitrogen when it is really melted.", "check_against_measurements": {"summary": "This method's density was compared with 56 measurements on bulk silicate, aluminate and oxynitride glasses, of which 23 were new after the potential's last refit. It was 4% low on average and 11% low at worst, in the only glass with Ta, and a change between two glasses was off by 3.7% (root mean square). Only one glass had Ti, and every one with nitrogen also had Mg, Sr, Sc, Y or La. The number density is the same quantity over the known mean mass, so it has the same errors. No deposited film was compared, and nor was any gap, formation energy or coordination number.", "properties": {"density": {"bar": "met", "least_change_taken_as_resolved": "8%"}, "number density": {"bar": "met", "least_change_taken_as_resolved": "8%"}}}, "density_g_per_cm3": {"mean": 4.228, "standard_error": 0.01}, "atoms_per_nm3": {"mean": 74.158, "standard_error": 0.138}, "mean_coordination": {"mean": 5.243, "standard_error": 0.012}, "formation_energy_ev_per_atom": {"mean": -2.605, "standard_error": 0.017}, "r2scan_gap_ev": {"mean": 3.322, "standard_error": 0.075}, "hse06_gap_ev": {"mean": 4.412, "standard_error": 0.088}, "each_glass_density_g_per_cm3": [4.237, 4.244, 4.183, 4.169, 4.292, 4.194, 4.271, 4.213, 4.149, 4.222, 4.214, 4.264, 4.231, 4.241, 4.257, 4.267], "neighbours": {"La": {"O": {"number": 4.987, "distance_angstrom": 2.581}, "N": {"number": 2.266, "distance_angstrom": 2.714}}, "Si": {"O": {"number": 1.921, "distance_angstrom": 1.659}, "N": {"number": 2.079, "distance_angstrom": 1.723}}, "Y": {"O": {"number": 4.617, "distance_angstrom": 2.37}, "N": {"number": 1.895, "distance_angstrom": 2.496}}}, "small_cells": {"asked": 6, "relaxed": 6, "with_hse06": 6, "whose_relaxation_ended_early": 0, "with_crystalline_order": 0}, "run_times": ["a learned potential's quench at 7 K/ps in LAMMPS, 4 melts to a run, 4 runs (398 to 401 atoms): 4,112 to 4,558 s each on 4 vCPUs (AMD EPYC).", "a learned potential's quench of 6 small cells in LAMMPS (80 atoms): 218 s on 4 vCPUs (AMD EPYC).", "r²SCAN relaxation, 6 runs (78 to 80 atoms): 32 to 133 s each on 16 vCPUs (AMD EPYC, Intel Xeon).", "r²SCAN single point, 6 runs (78 to 80 atoms): 7 to 25 s each on 16 vCPUs (AMD EPYC, Intel Xeon).", "HSE06 single point, 6 runs (78 to 80 atoms): 14 to 45 s each on 16 vCPUs (AMD EPYC, Intel Xeon)."]}